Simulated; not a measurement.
{"material": "amorphous SiO₂/largely crystalline HfO₂ with an oxide layer of B, at 3.6×10¹⁴ cations/cm²", "family": "thinner and thicker dipole layers between amorphous silica and largely crystalline hafnia", "design": {"dopant": "B", "codopant": null, "share": 50, "cations": 4}, "added_cations_1e14_per_cm2": {"B": 3.63}, "method": "Learned potentials made this structure. NEP89 quenched the two films, and PET-MAD relaxed them, and then, with every mass set to 25 u, melted the middle of the stack at 5000 K, held it at 3200 K for 4.5 ps, cooled it to 1400 K in 9 ps and then to 100 K, and relaxed it. r²SCAN at 500 eV (PAW, Γ point, dipole correction) then relaxed it for up to 12 steps, towards 0.12 eV/Å. Atoms tagged 0 stayed where the potentials put them, and those tagged 2 moved as one body. The undoped stacks' and crystalline oxides' values were calculated beforehand in the DFT code, with the same PAW files. A threshold shift is the vacuum step of a blank, which is the same stack with a layer of HfO₂, less this stack's. The blank's layer has as many cations as this one. What HSE06 adds to the blank is taken from a blank with eight. No cell was tested for whether bonds still join the silica to the hafnia.", "check_against_measurements": "At this dose the method failed its check. With La, Al and Y, mean shifts from the blank were 0.165 V off, where predicting no shift gives 0.166, though the three came out in the measured order. From the stack with no layer, which wasn't the check's zero, they were 0.05 V off. The measured values were interpolated or scaled from other doses, and the other elements and quantities are unchecked at this one. No measured shift was compared for B.", "limits": "There is no silicon channel, gate metal or fixed charge, and the layer was put at the interface by hand. The potentials have no explicit long-range electrostatics. PET-MAD's energies favour large dipoles more than r²SCAN's do, so it probably exaggerates differences between layers. The slab's free faces can set its gap. The melt's height is fixed by an assumed volume for each oxide, which the added thickness mostly repeats.", "note": "This is one small glass. Its step scatters from glass to glass by 0.6 to 1.2 V, depending on the layer, so only the mean of many is a prediction. A state's shares are as the DFT code divides it among the atoms, and another division would give other shares.", "zero_of_the_shifts": "The blank only adds HfO₂ to HfO₂, which should shift nothing, yet its vacuum step lies 0.21 ± 0.05 V from that of the stack with no layer, for an unknown cause. So the zero of these shifts is unsure by about that much, and those from the blank were mostly more negative than the measured ones. This layer's mean shift is negative from the blank and positive from the stack with no layer, so the calculation doesn't show which way it moves a threshold.", "threshold_shift_of_all_cells_V": {"mean": -0.098, "standard_error": 0.08, "cells": 127, "mean_from_the_stack_with_no_layer": 0.111}, "r2SCAN": {"vacuum_step_hafnia_less_silica_eV": -2.595, "slab_gap_eV": 3.506, "highest_filled_state_shares": {"O": 0.95, "Si": 0.0, "Hf": 0.04, "B": 0.01}, "lowest_empty_state_shares": {"O": 0.4, "Si": 0.0, "Hf": 0.6, "B": 0.0}, "threshold_shift_V": 0.279, "largest_force_left_eV_per_angstrom": 0.118, "dopants": {"B": {"effective_coordination_number": 3.06, "oxygen_bond_angstrom": 1.393, "share_of_its_oxygens_on_Si": 0.15, "share_of_its_oxygens_on_Hf": 0.92}}, "Si_O_Si_bridges": 45, "oxygens_on_one_Si": 6, "O_O_bonds": 0}, "structure_from_the_learned_potentials": {"cell_angstrom": [10.5, 10.5, 28.0], "elements": "O O Si O Si O O O O O Si Si O O O O O O O Si O O Si O O O O O Si O O O O Si O Si O Si O O Si O O O Si O O O Si O Si Si Si Si Si O O O O O O O O O Si Si Si Si O Si O Si Hf O O O Hf Hf O O O O O O Hf Hf O O O O O O O O O O O O O O O Hf Hf O O Hf Hf O O Hf Hf O O O Hf O O Hf Hf Hf O Hf O O O O O Hf O O Hf Hf O Hf O O O O Hf Hf O O Hf Hf B B O B B O O O O O", "tags": "0001001101111000001110110011010100000101011001001011111111001111100000001122122121212221211112212222221121111222212211221121211222112111121211121111111111", "positions_angstrom": [[3.497, 2.172, 6.396], [4.709, 10.22, 8.722], [0.591, 2.062, 8.757], [7.488, 2.567, 9.549], [2.102, 1.363, 6.406], [1.678, 7.81, 5.298], [0.546, 2.009, 10.36], [3.061, 3.692, 11.131], [9.574, 1.588, 8.414], [8.587, 0.27, 10.551], [6.914, 4.035, 9.881], [9.328, 5.312, 11.518], [5.638, 3.958, 10.863], [1.025, 2.388, 5.74], [9.637, 4.157, 6.488], [4.038, 8.484, 5.95], [7.383, 0.137, 8.365], [5.687, 0.768, 6.556], [4.824, 8.372, 10.797], [4.3, 4.68, 11.387], [10.082, 6.286, 10.481], [10.448, 8.305, 9.031], [4.575, 1.018, 9.704], [8.033, 4.809, 10.702], [1.365, 6.654, 7.678], [8.922, 6.267, 8.109], [8.179, 8.107, 10.028], [2.35, 7.916, 9.947], [2.509, 8.99, 6.056], [2.449, 6.52, 17.051], [2.26, 10.498, 5.53], [3.172, 1.171, 10.51], [4.19, 7.248, 8.326], [8.236, 1.189, 9.233], [9.948, 6.637, 5.763], [6.011, 10.142, 7.697], [7.526, 5.428, 6.069], [3.887, 7.422, 9.903], [5.747, 3.474, 6.47], [2.884, 6.851, 14.306], [4.978, 2.168, 7.01], [5.317, 7.473, 13.273], [10.365, 4.097, 11.768], [4.911, 2.234, 8.653], [9.001, 5.64, 6.617], [4.806, 10.014, 12.896], [5.216, 6.1, 6.43], [1.629, 1.094, 7.954], [0.19, 2.523, 11.85], [0.963, 3.523, 8.117], [4.366, 6.346, 13.925], [9.348, 7.192, 9.373], [5.414, 0.982, 12.506], [2.989, 2.217, 11.774], [5.479, 8.701, 12.24], [3.994, 5.967, 10.52], [4.374, 5.067, 12.953], [1.61, 2.165, 12.597], [6.573, 4.87, 8.523], [2.074, 9.091, 7.608], [6.732, 1.368, 13.304], [5.688, 0.959, 10.882], [9.7, 1.916, 12.963], [4.212, 2.025, 12.806], [8.365, 9.276, 11.166], [6.244, 4.941, 6.916], [4.938, 7.596, 6.958], [1.471, 7.997, 8.604], [6.199, 8.6, 7.23], [1.042, 6.544, 6.079], [1.518, 5.007, 5.795], [0.704, 3.779, 6.515], [10.232, 6.831, 18.526], [2.908, 3.548, 17.119], [6.364, 6.437, 20.887], [9.864, 3.914, 20.697], [4.033, 5.415, 17.198], [8.113, 5.321, 21.179], [8.109, 9.201, 22.633], [7.889, 0.028, 18.892], [6.364, 3.912, 20.695], [1.166, 8.049, 18.907], [2.863, 6.436, 20.889], [6.098, 10.357, 15.9], [4.613, 5.322, 21.179], [1.112, 0.074, 21.165], [8.116, 6.762, 22.699], [8.992, 1.65, 15.709], [9.862, 1.193, 20.879], [1.303, 2.03, 19.047], [8.605, 8.131, 18.548], [1.805, 2.351, 15.325], [4.714, 7.099, 18.174], [4.611, 9.202, 22.637], [4.613, 6.761, 22.702], [0.739, 5.114, 19.057], [6.36, 9.165, 20.684], [4.611, 3.948, 22.648], [9.863, 6.439, 20.877], [4.611, 1.506, 22.694], [9.863, 9.168, 20.682], [6.364, 7.911, 22.27], [1.466, 7.539, 15.532], [4.15, 10.062, 18.566], [2.863, 9.162, 20.683], [7.583, 0.572, 14.869], [10.283, 3.266, 18.732], [10.143, 4.542, 14.643], [6.594, 8.899, 17.938], [1.112, 5.322, 21.178], [9.863, 7.909, 22.264], [1.114, 3.948, 22.65], [1.112, 1.505, 22.696], [4.947, 1.971, 18.997], [2.863, 7.911, 22.27], [2.862, 1.188, 20.878], [5.055, 5.843, 15.363], [3.181, 2.783, 19.025], [9.863, 2.655, 22.277], [6.362, 2.654, 22.276], [10.4, 7.922, 14.219], [10.363, 2.619, 14.759], [8.111, 3.948, 22.652], [8.394, 2.842, 18.696], [2.861, 3.912, 20.694], [8.138, 5.603, 19.016], [7.011, 9.123, 12.033], [4.611, 0.072, 21.163], [1.108, 6.76, 22.699], [6.362, 1.189, 20.881], [6.543, 3.396, 18.478], [3.013, 8.429, 18.239], [8.112, 1.506, 22.698], [5.854, 0.355, 17.772], [10.261, 6.703, 16.532], [6.415, 2.149, 17.021], [7.335, 4.854, 14.93], [1.111, 9.2, 22.636], [8.966, 6.04, 14.776], [8.113, 0.075, 21.164], [4.447, 4.556, 18.99], [8.839, 6.107, 12.819], [6.829, 6.891, 18.103], [2.863, 2.654, 22.273], [9.554, 8.828, 13.574], [1.753, 3.099, 16.417], [8.663, 9.508, 14.343], [6.559, 5.568, 15.777], [7.804, 9.244, 18.496], [9.585, 8.965, 12.205], [6.192, 4.999, 17.174], [2.259, 9.026, 16.497], [7.284, 6.81, 16.155], [0.494, 3.455, 16.856]]}, "structure_after_r2SCAN": {"cell_angstrom": [10.5, 10.5, 28.0], "elements": "O O Si O Si O O O O O Si Si O O O O O O O Si O O Si O O O O O Si O O O O Si O Si O Si O O Si O O O Si O O O Si O Si Si Si Si Si O O O O O O O O O Si Si Si Si O Si O Si Hf O O O Hf Hf O O O O O O Hf Hf O O O O O O O O O O O O O O O Hf Hf O O Hf Hf O O Hf Hf O O O Hf O O Hf Hf Hf O Hf O O O O O Hf O O Hf Hf O Hf O O O O Hf Hf O O Hf Hf B B O B B O O O O O", "tags": "0001001101111000001110110011010100000101011001001011111111001111100000001122122121212221211112212222221121111222212211221121211222112111121211121111111111", "positions_angstrom": [[3.497, 2.172, 6.396], [4.709, 10.22, 8.722], [0.591, 2.062, 8.757], [7.53, 2.583, 9.581], [2.102, 1.363, 6.406], [1.678, 7.81, 5.298], [0.615, 1.906, 10.346], [3.029, 3.677, 11.192], [9.574, 1.588, 8.414], [8.61, 0.248, 10.547], [6.905, 4.037, 9.877], [9.328, 5.271, 11.466], [5.6, 3.88, 10.804], [1.025, 2.388, 5.74], [9.637, 4.157, 6.488], [4.038, 8.484, 5.95], [7.383, 0.137, 8.365], [5.687, 0.768, 6.556], [4.879, 8.292, 10.806], [4.302, 4.64, 11.357], [10.102, 6.233, 10.44], [10.448, 8.305, 9.031], [4.592, 1.018, 9.716], [7.941, 4.884, 10.747], [1.365, 6.654, 7.678], [8.922, 6.267, 8.109], [8.217, 8.079, 10.098], [2.362, 7.91, 9.947], [2.509, 8.99, 6.056], [2.726, 6.194, 16.954], [2.26, 10.498, 5.53], [3.182, 1.172, 10.519], [4.19, 7.248, 8.326], [8.236, 1.189, 9.233], [9.948, 6.637, 5.763], [6.011, 10.142, 7.697], [7.526, 5.428, 6.069], [3.893, 7.395, 9.903], [5.747, 3.474, 6.47], [3.065, 6.752, 14.298], [4.978, 2.168, 7.01], [5.457, 7.403, 13.285], [10.276, 3.983, 11.621], [4.911, 2.234, 8.653], [9.001, 5.64, 6.617], [4.776, 9.929, 12.874], [5.216, 6.1, 6.43], [1.629, 1.094, 7.954], [0.138, 2.436, 11.783], [0.963, 3.523, 8.117], [4.547, 6.238, 13.92], [9.358, 7.183, 9.373], [5.388, 0.912, 12.548], [2.969, 2.187, 11.795], [5.532, 8.646, 12.245], [3.976, 5.929, 10.505], [4.496, 4.99, 12.921], [1.561, 2.168, 12.614], [6.573, 4.87, 8.523], [2.074, 9.091, 7.608], [6.655, 1.271, 13.448], [5.687, 0.95, 10.922], [9.676, 1.77, 12.868], [4.17, 1.948, 12.839], [8.419, 9.267, 11.219], [6.244, 4.941, 6.916], [4.938, 7.596, 6.958], [1.471, 7.997, 8.604], [6.199, 8.6, 7.23], [1.042, 6.544, 6.079], [1.518, 5.007, 5.795], [0.704, 3.779, 6.515], [10.546, 6.296, 18.456], [3.184, 3.143, 16.986], [6.637, 5.77, 20.76], [10.137, 3.247, 20.571], [4.248, 5.002, 17.099], [8.387, 4.654, 21.053], [8.383, 8.534, 22.506], [8.252, -0.607, 18.818], [6.637, 3.245, 20.569], [1.441, 7.492, 18.894], [3.137, 5.769, 20.762], [6.2, 9.909, 15.862], [4.886, 4.655, 21.052], [1.385, -0.593, 21.038], [8.39, 6.095, 22.573], [9.294, 1.445, 15.622], [10.136, 0.526, 20.752], [1.615, 1.513, 18.843], [8.812, 7.443, 18.584], [2.076, 1.888, 15.239], [4.955, 6.601, 18.199], [4.884, 8.535, 22.51], [4.887, 6.094, 22.576], [1.003, 4.541, 18.946], [6.634, 8.498, 20.557], [4.885, 3.281, 22.522], [10.137, 5.772, 20.751], [4.884, 0.839, 22.567], [10.137, 8.501, 20.555], [6.637, 7.244, 22.143], [1.645, 7.375, 15.524], [4.542, 9.543, 18.71], [3.137, 8.495, 20.556], [7.623, 0.537, 14.988], [10.558, 2.689, 18.556], [10.362, 4.257, 14.535], [6.902, 8.343, 17.814], [1.386, 4.655, 21.051], [10.137, 7.242, 22.138], [1.387, 3.281, 22.523], [1.386, 0.838, 22.569], [5.3, 1.523, 18.724], [3.137, 7.244, 22.143], [3.136, 0.522, 20.751], [5.256, 5.625, 15.316], [3.498, 2.271, 18.827], [10.137, 1.988, 22.15], [6.636, 1.988, 22.149], [10.536, 7.898, 14.307], [10.642, 2.319, 14.601], [8.385, 3.281, 22.525], [8.68, 2.176, 18.662], [3.135, 3.245, 20.567], [8.27, 4.847, 18.885], [7.046, 9.138, 12.066], [4.885, -0.594, 21.037], [1.382, 6.094, 22.573], [6.636, 0.522, 20.754], [6.92, 2.907, 18.313], [3.295, 7.957, 18.258], [8.386, 0.839, 22.571], [6.187, -0.191, 17.719], [10.537, 6.344, 16.469], [6.914, 1.586, 16.841], [7.524, 4.538, 14.766], [1.385, 8.534, 22.509], [9.174, 5.735, 14.745], [8.386, -0.592, 21.037], [4.69, 4.066, 18.891], [9.008, 6.038, 12.836], [7.025, 6.326, 18.118], [3.136, 1.988, 22.147], [9.626, 8.784, 13.668], [2.026, 2.679, 16.293], [8.738, 9.462, 14.435], [6.773, 5.193, 15.682], [8.098, 8.617, 18.422], [9.621, 8.931, 12.284], [6.369, 4.492, 17.001], [2.487, 8.743, 16.627], [7.54, 6.351, 16.185], [0.777, 3.091, 16.719]]}, "run_times": ["melt and quench of 2 cells with the learned potential PET-MAD, 64 runs (154 atoms): 2,157 to 5,452 s each on 4 vCPUs (AMD EPYC, Intel Xeon).", "r²SCAN relaxation, 128 runs (154 atoms): 102 to 802 s each on 16 vCPUs (AMD EPYC, Intel Xeon).", "HSE06 single point, 4 runs (154 atoms): 323 to 417 s each on 16 vCPUs (AMD EPYC)."]}